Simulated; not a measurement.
{"formula": "Ti4VH10", "space_group": "I4/m", "property": "Bader charges", "method": {"name": "r²SCAN, with Bader's analysis of the density", "program": "our DFT code", "known_error": "In our tests on over 100 crystals, our DFT code's and VASP's mean charges of an element differed by 0.01 e in the median, and by about 0.3 e at most, in perchlorates, where our DFT code's match a calculation with all the electrons."}, "notes": ["A Bader charge is not an oxidation state: in a salt it's usually smaller, and in an alloy it also counts how the atoms share the space.", "Our own script averages the atoms' charges, and gives any maximum of the density on a bond between two like atoms of a non-metal or metalloid to those atoms.", "Electrons between the atoms, as in an electride, count as an atom's unless the density has a maximum there.", "The remaining notes are on the crystal's structure and ground state.", "r²SCAN can give a metal moments that are too large, or that the real one lacks, and can choose the wrong order."], "structure": {"cell": {"a": 6.94, "c": 4.364}, "sites": [["Ti", "8h", 0.2009, 0.3981, 0], ["V", "2a", 0, 0, 0], ["H", "4d", 0, 0.5, 0.25], ["H", "16i", 0.0978, 0.197, 0.2468]], "relaxed_in": "r²SCAN", "starting_structure": "a calculated one from the Alexandria database"}, "values": {"mean_charges_e": {"Ti": 1.51, "V": 1.24, "H": -0.73}, "mean_basin_volumes_Å3": {"Ti": 9.6, "V": 9.9, "H": 5.7}}, "ground_state": {"method": "r²SCAN", "program": "our DFT code", "energy_above_hull_meV_per_atom": 10, "magnetic_order": "ferromagnetic"}, "run_times": {"this_property": ["Our DFT code, r²SCAN single point with Bader charges (15 atoms, 1,280 k-points, spin-polarised): 29 s on 16 vCPUs (Intel Xeon)."]}}